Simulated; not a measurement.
{"property": "hyperfine couplings of a paramagnetic defect, as ESR and ENDOR would see them", "host": "quartz-type GeO₂", "formula": "GeO2", "defect": "Y on a site of Ge", "symbol": "Y_Ge", "charge": 2, "spin_S": "3/2", "method": "Every coupling is calculated by DFT, and not measured, in the plane-wave PAW program VASP 6.6.1 (a patched build), with the tensors as in Szász, Hornos, Marsman and Gali (Phys. Rev. B 88, 075202). Each is under its method's name: the screened hybrid HSE06; DD-PBE0, an unscreened hybrid with a share of 1/ε∞ = 0.339 of exact exchange (with ε∞ from r²SCAN in our DFT code); the meta-GGA r²SCAN; or the GGA PBEsol. With less exact exchange a trapped carrier tends to spread further. The cell has 126 sites, on r²SCAN's lattice from our DFT code, with the Γ point alone, a cutoff of 400 eV and the PAW files Ge_d_GW, O and Y_sv. The starting structure and the spin came from an earlier search over sites, shapes and spins, in r²SCAN and HSE06 in our DFT code. HSE06 relaxed it at that spin, aiming at forces under 0.05 eV/Å. Each method was then made self-consistent at that one structure and spin, from HSE06's orbitals. The contact term includes VASP's perturbative term for the core's polarisation at O, which VASP finds with a GGA's potential in every method. It leaves out the frozen core's polarisation at Ge and Y. No zero-field splitting is given, since this method can't give one for spins on heavier atoms or on separate anions. The calculation is scalar-relativistic, with no spin–orbit coupling, and so has no g shift and no orbital term. It has no vibrations either. Nuclear spins, moments and abundances are from EasySpin's table, after Stone (IAEA INDC(NDS)-0658 and 0650).", "lab_check": "For nuclei other than transition-metal guests' own, the method passed its check against 73 measured couplings of 45 centres: HSE06's median error in a coupling's size was 7%, with 65 within 30%. DD-PBE0's was 7%, r²SCAN's 10% and PBEsol's 19%. HSE06's median error in 16 measured quadrupole couplings' sizes was 8%, and 58 of 71 centres had the point group of their source's model. Signs weren't checked, and many of the measured values were read from abstracts or from others' tables. Another 8 measured centres have no finished calculation.", "known_error": "In tests in HSE06 on a few centres, the largest coupling of the atom with the most spin changed by up to 7% in a cell twice as large (5 centres, in SiC, AlN, Si₃N₄ and HfO₂), by up to 3% with a higher cutoff and finer grids (9 centres), and by under 1% when relaxed further (10). In the first two of those tests, weaker couplings changed by up to 11% and 6%. All of those were at the Γ point. For five more centres in smaller cells of InGaZnO₄, In₂O₃ and ZnO, three of them at a mean-value point, the higher cutoff and finer grids changed none by over 4%. In narrower gaps the spin reaches further, and the errors are larger: for Se⁺ in Si, in PBEsol, 512 sites on a mesh changed the nearest Si's coupling by about 20%, and a weaker one by over a factor of two. Each PAW file was tested on a few small radicals or free ions, against all-electron X2C in PySCF in the same functional, with the coupling's operator by our own code. Each isotope below has VASP's error in a for the worst test with s-like spin, and for the worst with pure p or d spin, whose a comes from polarisation alone, where there was such a test. Those errors are percentages of the all-electron HSE06 value, and a positive one lies on the side away from zero. With p or d spin, much of r²SCAN's and PBEsol's difference from HSE06 in a is this error in the core's treatment, so b and the atoms' spins compare the functionals more fairly. The field gradients weren't tested in that way. Quadrupole couplings of B, Zn, Ga, Ge and In may be somewhat off. Searching 61 defects again, with three times the random moves, found a lower state at 7 of their 183 stable charges (4%).", "definitions": "Couplings are for H = S·A·I, with the state's whole spin S, and include the sign of the isotope's magnetic moment. The isotropic part a is the contact term. The axial part b is half of the dipolar principal value of largest size, so an axial tensor has a + 2b along its axis and a − b across it. At g = 2, 28.0 MHz splits a line by 1 mT. Vzz is the electric field gradient's principal value of largest size, and η is |Vxx − Vyy|/|Vzz|. In the methods other than HSE06, b and Vzz are from the principal values whose axes lie nearest to HSE06's. An atom's spin is the net spin, in electrons, of all the space that is nearer to it than to any other atom, so a vacancy's is shared among its neighbours. The parts by angular momentum are those within its PAW sphere, which misses much of a diffuse orbital and can take in some of a neighbour's. Places are in Å from the defect's middle. They and the axes are in the Cartesian frame of the primitive cell below. A small v is a vacancy.", "notes": ["The search met a lower state, at this charge or another, in which the host had rearranged further or another defect had formed. That state wasn't taken as a start.", "The search's lowest state has opposed spins, whose couplings one determinant can't give, so the state with those spins parallel is given by our choice.", "Another state, with Sz = 1/2, was relaxed too, and in HSE06 lies 0.00 eV below this one, which is too close to tell which is the ground state. That one has opposed spins, and so is a mixture of spin states, whose own energies usually lie further apart."], "structure_in_HSE06": {"in_words": "One Y lies between the sites, with 7 O at 1.98 to 2.81 Å. A 4-fold site of Ge is empty, 1.76 Å from the Y.", "atoms_as_element_x_y_z_spin": ["Y -0.79 0.06 0.38 -0.01", "O 1.75 -0.52 -1.66 1.00", "O 1.47 0.45 1.07 0.93", "O -0.34 1.45 -0.94 0.05", "O -0.05 -2.07 0.03 0.88", "O -1.07 1.74 2.02 0.00", "O -3.05 0.53 0.94 0.00"]}, "spin_on_all_atoms_by_element": {"HSE06": {"Ge": -0.03, "O": 3.04, "Y": -0.01}, "DD-PBE0": {"Ge": -0.03, "O": 3.04, "Y": -0.01}, "r²SCAN": {"Ge": -0.04, "O": 3.05, "Y": -0.02}, "PBEsol": {"Ge": -0.03, "O": 3.05, "Y": -0.02}}, "isotopes": {"⁸⁹Y": {"I": "1/2", "γ/2π_MHz/T": -2.095, "natural_abundance_percent": 100.0, "tests_on_radicals": {"with pure d spin": "none", "with s-like spin": {"all_electron_a_in_HSE06_MHz": -782, "VASP's_error_percent": {"HSE06": 3, "r²SCAN": 4, "PBEsol": 3}}, "VASP's_error_in_b_in_HSE06_percent": 8}}, "¹⁷O": {"I": "5/2", "γ/2π_MHz/T": -5.774, "Q_barn": -0.0256, "natural_abundance_percent": 0.038, "tests_on_radicals": {"with s-like spin": {"all_electron_a_in_HSE06_MHz": -275, "VASP's_error_percent": {"HSE06": 3, "r²SCAN": 15, "PBEsol": 6}}, "with pure p spin": {"all_electron_a_in_HSE06_MHz": -58.8, "VASP's_error_percent": {"HSE06": 5, "r²SCAN": 69, "PBEsol": 19}}, "VASP's_error_in_b_in_HSE06_percent": 2}}, "⁷³Ge": {"I": "9/2", "γ/2π_MHz/T": -1.49, "Q_barn": -0.19, "natural_abundance_percent": 7.73, "tests_on_radicals": {"with s-like spin": {"all_electron_a_in_HSE06_MHz": -209, "VASP's_error_percent": {"HSE06": -3, "r²SCAN": -4, "PBEsol": 0}}, "with pure p spin": {"all_electron_a_in_HSE06_MHz": -60.2, "VASP's_error_percent": {"HSE06": -12, "r²SCAN": -18, "PBEsol": 1}}, "VASP's_error_in_b_in_HSE06_percent": -1}}}, "about_the_shells": "No symmetry was imposed on the runs. The approximate point group has those of the crystal's operations that keep the nearby atoms within 0.07 Å (0.2 Å in a flexible network, if its bonds match), and the main spins and their couplings within 15%, in HSE06 or on a mesh if one was run. Spins and tensors are averaged over it, since the supercell and its k-point often have less symmetry than the defect. Where they split like nuclei by more than that, the group found is too low. A shell is the nuclei of one element that lie about as far from the defect's middle and whose principal values match within about 5% of the largest, by symmetry or by chance. Its values are their mean, and its place, neighbours and axis are those of one of them. Only the defect's own atoms, those with the most spin and the most strongly coupled are given, and none that lies nearly as close to the defect's image in the next cell. The values are for one frozen structure, whose spin can be gathered on fewer atoms than ESR finds. A real centre that hops or tunnels between like distortions shows their average, and one on another of the host's sites may differ.", "approximate_point_group": "C1", "shells": [{"nucleus": "⁸⁹Y", "count": 1, "role": "the defect's own", "place_Å": "-0.79 0.06 0.38", "from_the_nearest_atom_with_the_most_spin_Å": 3.3, "neighbours": "7 O at 1.98 to 2.81 Å", "spin_on_each_atom": {"HSE06": -0.014, "DD-PBE0": -0.012, "r²SCAN": -0.018, "PBEsol": -0.017}, "spin_in_its_sphere_in_HSE06": {"s": -0.003, "p": -0.006, "d": -0.018, "f": 0.001}, "isotropic_a_MHz": {"HSE06": 3.74, "DD-PBE0": 3.93, "r²SCAN": 3.86, "PBEsol": 2.65}, "axial_b_MHz": {"HSE06": -0.21, "DD-PBE0": -0.22, "r²SCAN": -0.19, "PBEsol": -0.11}, "principal_values_in_HSE06_MHz": [4.06, 3.83, 3.32], "axis_of_b_in_HSE06": "0.73 0.68 -0.09"}, {"nucleus": "¹⁷O", "count": 1, "place_Å": "1.47 0.45 1.07", "from_the_nearest_atom_with_the_most_spin_Å": 2.9, "neighbours": "1 Ge at 1.82 Å and 1 Y at 2.39 Å", "spin_on_each_atom": {"HSE06": 0.925, "DD-PBE0": 0.95, "r²SCAN": 0.864, "PBEsol": 0.734}, "spin_in_its_sphere_in_HSE06": {"s": 0.013, "p": 0.732}, "isotropic_a_MHz": {"HSE06": -17.7, "DD-PBE0": -20.1, "r²SCAN": -34.9, "PBEsol": -10.0}, "core's_part_of_a_in_HSE06_MHz": 38.6, "axial_b_MHz": {"HSE06": -44.8, "DD-PBE0": -45.8, "r²SCAN": -42.0, "PBEsol": -32.1}, "principal_values_in_HSE06_MHz": [-107, 27.9, 26.4], "axis_of_b_in_HSE06": "-0.03 -0.28 0.96", "quadrupole_coupling_eQVzz/h_MHz": {"HSE06": -14.0, "DD-PBE0": -14.5, "r²SCAN": -12.7, "PBEsol": -8.54}, "η_in_HSE06": 0.75}, {"nucleus": "¹⁷O", "count": 1, "role": "the one with the most spin in HSE06", "place_Å": "1.75 -0.52 -1.66", "neighbours": "1 Ge at 1.79 Å", "spin_on_each_atom": {"HSE06": 0.999, "DD-PBE0": 0.997, "r²SCAN": 1.018, "PBEsol": 1.016}, "spin_in_its_sphere_in_HSE06": {"s": 0.013, "p": 0.778}, "isotropic_a_MHz": {"HSE06": -14.2, "DD-PBE0": -16.3, "r²SCAN": -34.2}, "core's_part_of_a_in_HSE06_MHz": 41.0, "axial_b_MHz": {"HSE06": -45.2, "DD-PBE0": -45.7, "r²SCAN": -43.8, "PBEsol": -33.6}, "principal_values_in_HSE06_MHz": [-105, 33.0, 29.1], "axis_of_b_in_HSE06": "0.60 -0.05 0.79", "quadrupole_coupling_eQVzz/h_MHz": {"HSE06": -14.7, "DD-PBE0": -14.9, "r²SCAN": -14.0, "PBEsol": -9.9}, "η_in_HSE06": 0.78}, {"nucleus": "¹⁷O", "count": 1, "place_Å": "-0.05 -2.07 0.03", "from_the_nearest_atom_with_the_most_spin_Å": 2.92, "neighbours": "1 Ge at 1.83 Å and 1 Y at 2.27 Å", "spin_on_each_atom": {"HSE06": 0.882, "DD-PBE0": 0.916, "r²SCAN": 0.795, "PBEsol": 0.622}, "spin_in_its_sphere_in_HSE06": {"s": 0.012, "p": 0.7}, "isotropic_a_MHz": {"HSE06": -14.5, "DD-PBE0": -16.6, "r²SCAN": -30.2, "PBEsol": -7.49}, "core's_part_of_a_in_HSE06_MHz": 36.9, "axial_b_MHz": {"HSE06": -43.4, "DD-PBE0": -44.8, "r²SCAN": -39.8, "PBEsol": -30.2}, "principal_values_in_HSE06_MHz": [-101, 29.4, 28.5], "axis_of_b_in_HSE06": "0.97 0.22 -0.02", "quadrupole_coupling_eQVzz/h_MHz": {"HSE06": -14.2, "DD-PBE0": -14.8, "r²SCAN": -12.6, "PBEsol": -8.73}, "η_in_HSE06": 0.55}, {"nucleus": "⁷³Ge", "count": 1, "place_Å": "2.45 -2.05 -2.27", "from_the_nearest_atom_with_the_most_spin_Å": 1.79, "neighbours": "4 O at 1.74 to 1.79 Å", "spin_on_each_atom": {"HSE06": -0.008, "DD-PBE0": -0.008, "r²SCAN": -0.011, "PBEsol": -0.011}, "spin_in_its_sphere_in_HSE06": {"s": -0.008, "p": -0.015, "d": 0.007}, "isotropic_a_MHz": {"HSE06": 8.56, "DD-PBE0": 8.61, "r²SCAN": 9.14, "PBEsol": 9.45}, "axial_b_MHz": {"HSE06": 0.15, "DD-PBE0": 0.18, "r²SCAN": 0.16, "PBEsol": 0.1}, "principal_values_in_HSE06_MHz": [8.86, 8.48, 8.33], "axis_of_b_in_HSE06": "-0.46 0.87 0.17", "quadrupole_coupling_eQVzz/h_MHz": {"HSE06": 11.2, "DD-PBE0": 11.7, "r²SCAN": 10.2, "PBEsol": 9.41}, "η_in_HSE06": 0.9}, {"nucleus": "¹⁷O", "count": 1, "place_Å": "1.67 -0.53 3.75", "from_the_nearest_atom_with_the_most_spin_Å": 5.41, "neighbours": "2 Ge at 1.75 to 1.76 Å", "spin_on_each_atom": {"HSE06": 0.023, "DD-PBE0": 0.019, "r²SCAN": 0.034, "PBEsol": 0.046}, "spin_in_its_sphere_in_HSE06": {"s": 0.002, "p": 0.02}, "isotropic_a_MHz": {"HSE06": -4.8, "DD-PBE0": -4.54, "r²SCAN": -6.07, "PBEsol": -4.97}, "core's_part_of_a_in_HSE06_MHz": 1.05, "axial_b_MHz": {"HSE06": -1.48, "DD-PBE0": -1.23, "r²SCAN": -2.02, "PBEsol": -2.5}, "principal_values_in_HSE06_MHz": [-7.75, -3.36, -3.29], "axis_of_b_in_HSE06": "0.19 -0.40 0.90", "quadrupole_coupling_eQVzz/h_MHz": {"HSE06": -7.17, "DD-PBE0": -7.24, "r²SCAN": -6.84, "PBEsol": -6.79}, "η_in_HSE06": 0.73}, {"nucleus": "¹⁷O", "count": 1, "place_Å": "-0.34 1.45 -0.94", "from_the_nearest_atom_with_the_most_spin_Å": 2.96, "neighbours": "1 Ge at 1.71 Å and 1 Y at 1.98 Å", "spin_on_each_atom": {"HSE06": 0.046, "DD-PBE0": 0.031, "r²SCAN": 0.087, "PBEsol": 0.159}, "spin_in_its_sphere_in_HSE06": {"s": 0.001, "p": 0.042}, "isotropic_a_MHz": {"HSE06": -2.41, "DD-PBE0": -2.21, "r²SCAN": -4.32, "PBEsol": -2.62}, "core's_part_of_a_in_HSE06_MHz": 2.29, "axial_b_MHz": {"HSE06": -2.48, "DD-PBE0": -1.75, "r²SCAN": -4.43, "PBEsol": -6.94}, "principal_values_in_HSE06_MHz": [-7.37, 0.36, -0.22], "axis_of_b_in_HSE06": "0.89 0.01 0.46", "quadrupole_coupling_eQVzz/h_MHz": {"HSE06": -4.94, "DD-PBE0": -5.06, "r²SCAN": -4.43, "PBEsol": -3.98}, "η_in_HSE06": 0.26}, {"nucleus": "¹⁷O", "count": 1, "place_Å": "-2.57 -3.12 -0.75", "from_the_nearest_atom_with_the_most_spin_Å": 5.13, "neighbours": "2 Ge at 1.75 Å", "spin_on_each_atom": {"HSE06": 0.039, "DD-PBE0": 0.03, "r²SCAN": 0.055, "PBEsol": 0.064}, "spin_in_its_sphere_in_HSE06": {"s": 0.001, "p": 0.036}, "isotropic_a_MHz": {"HSE06": -1.58, "DD-PBE0": -1.69, "r²SCAN": -2.43, "PBEsol": -0.94}, "core's_part_of_a_in_HSE06_MHz": 2.0, "axial_b_MHz": {"HSE06": -2.47, "DD-PBE0": -2.02, "r²SCAN": -3.26, "PBEsol": -3.43}, "principal_values_in_HSE06_MHz": [-6.52, 0.91, 0.86], "axis_of_b_in_HSE06": "0.79 0.52 0.34", "quadrupole_coupling_eQVzz/h_MHz": {"HSE06": -7.23, "DD-PBE0": -7.34, "r²SCAN": -6.87, "PBEsol": -6.89}, "η_in_HSE06": 0.33}], "agreement_between_methods": {"about": "Each is against HSE06. The overlap is 1 − Σ|s − s′|/Σ(|s| + |s′|) over all atoms, and is 1 where their spins are the same. The counts and the mean are over the shells above that have a principal value of 5 MHz or more in HSE06, and the mean is of the changes' sizes, in the principal value whose axis lies nearest to that of HSE06's largest.", "DD-PBE0": {"overlap_of_the_atoms'_spins": 0.98, "shells_with_the_same_sign_of_a": "7 of 7", "same_strongest_shell": true, "mean_change_in_the_largest_principal_value_percent": 8}, "r²SCAN": {"overlap_of_the_atoms'_spins": 0.95, "shells_with_the_same_sign_of_a": "7 of 7", "same_strongest_shell": false, "mean_change_in_the_largest_principal_value_percent": 27}, "PBEsol": {"overlap_of_the_atoms'_spins": 0.85, "shells_with_the_same_sign_of_a": "7 of 7", "same_strongest_shell": true, "mean_change_in_the_largest_principal_value_percent": 39}}, "host_crystal": {"space_group": "P3_121", "primitive_cell_Å": ["4.9873 0.0000 0.0000", "-2.4936 4.3191 0.0000", "0.0000 0.0000 5.6746"], "supercell_matrix": [[0, 1, -2], [2, -1, 0], [-3, -2, 0]], "nearest_image_Å": 12.4}, "run_times": ["a rough start in PBEsol or PBEsol+U, an HSE06 relaxation, and the couplings in HSE06 and then in the three other methods, in VASP (126 atoms): 9,266 s on 16 vCPUs (AMD EPYC).", "a rough start in PBEsol or PBEsol+U and an HSE06 relaxation of the other state, in VASP (126 atoms): 5,379 s on 16 vCPUs (Intel Xeon)."]}